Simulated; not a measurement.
{"formula": "Pd7Ge", "space_group": "Fm-3m", "property": "electron–phonon coupling and superconductivity", "method": {"name": "An attempt at harmonic phonons and their coupling to the electrons by linear response in r²SCAN, without spin–orbit coupling", "program": "dft", "known_error": "In our tests, several metals that have been made had an imaginary phonon in PBEsol, and of the 48 that didn't, three had one in r²SCAN."}, "structure": {"cell": {"a": 7.801}, "sites": [["Pd", "4a", 0, 0, 0], ["Pd", "24d", 0, 0.25, 0.25], ["Ge", "4b", 0.5, 0.5, 0.5]], "relaxed_in": "r²SCAN", "starting_structure": "a calculated one from the Alexandria database"}, "values": {"electron_phonon_coupling_lambda": null, "superconducting_temperature_K": null}, "ground_state": {"method": "r²SCAN", "program": "dft", "energy_above_hull_meV_per_atom": 48, "magnetic_order": "none"}, "notes_on_the_results": {"notes": ["No value is given. In r²SCAN it has an imaginary harmonic phonon, of 4.5i meV at Γ. The crystal may distort, or be held by its atoms' own motion, or the functional may be wrong. A mode this small can also come from too few k-points. Over the three modes of that frequency, Pd has 100% of the atoms' mean square displacement. Of the mean square motion between Pd and its nearest neighbours (Pd and Ge), 13% is along the bonds and the rest across them."]}, "run_times": {"this_property": ["r²SCAN single point, 2 runs (8 atoms): 3 s (4×4×4 k-mesh) and 4 s (9×9×9 k-mesh) on 4 vCPUs.", "r²SCAN relaxation (8 atoms, 7×7×7 k-mesh, 2 steps): 10 s on 4 vCPUs (Intel Xeon Platinum 8488C).", "r²SCAN DFPT electron–phonon coupling with its ground state, Boltzmann resistivity and Eliashberg equations, stopped early after an imaginary phonon (8 atoms, 6×6×6 k-mesh, 2×2×2 q-mesh): 58 s on 16 vCPUs (AMD EPYC).", "Together these used 17 vCPU-minutes."]}}